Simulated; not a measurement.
{"formula": "Cu2BeSnS4", "space_group": "I-42m", "property": "surface energy and band edges", "of": {"face": "(0 0 1)", "termination": "half a plane of Cu, with 2 S at 1.33 Å beneath it as cut"}, "method": {"name": "r²SCAN on a slab, with HSE06 for the band edges that are marked so", "program": "dft", "known_error": "In our tests on ten faces, ionisation energies were on average 0.4 eV off in HSE06 and 0.8 in r²SCAN, and up to 1.1 and 1.7 too low (MgO), and seven faces' affinities 0.3 and 0.4 eV off on average, and up to 0.9 and 1.2; the surface energy is untested."}, "notes": ["The cut leaves half of one plane on each side, and a face that ends in a whole plane can have very different values.", "The cut breaks 14.6 Cu–S (2.29 Å) bonds per nm², for the two new faces together.", "The slab is bare and stoichiometric. A learned potential (PET-OMat) chose its cut and starting positions, from which r²SCAN relaxed it, with its middle held. A reconstruction may have been missed.", "The values leave out spin–orbit coupling.", "The remaining notes are on the crystal's structure and ground state.", "r²SCAN puts Cu's and Ag's filled d levels too high, so such a compound's gap is typically 0.6 to 1.1 eV too narrow, and can close."], "structure": {"cell": {"a": 5.23, "c": 10.712}, "sites": [["Cu", "4d", 0, 0.5, 0.25], ["Be", "2a", 0, 0, 0], ["Sn", "2b", 0, 0, 0.5], ["S", "8i", 0.2243, 0.2243, 0.1255]], "relaxed_in": "r²SCAN", "starting_structure": "a calculated one, made by putting other elements into a structure from the Materials Project or the Crystallography Open Database and relaxing it with the learned potential PET-OMat", "slab": {"atoms": 32, "thickness_A": 21.4, "surface_cell": {"a": 5.23, "b": 5.23, "gamma": 90.0}}}, "values": {"surface_energy_J_per_m2": 0.52, "ionisation_energy_eV": 4.68, "electron_affinity_eV": 4.34, "ionisation_energy_hse06_eV": 5.22, "electron_affinity_hse06_eV": 4.07, "gap_at_face_eV": 0.34, "tensile_surface_stress_averaged_over_directions_N_per_m": -0.3, "outer_atoms_move_out_from_slab_middle_A": {"Cu": -0.97}}, "ground_state": {"method": "r²SCAN", "program": "dft", "energy_above_hull_meV_per_atom": 26, "magnetic_order": "none"}, "run_times": {"this_property": ["The learned potential PET-OMat, first guess at the structure, which DFT may not use (8 atoms): 8 s on 4 vCPUs (AMD EPYC).", "The learned potential PET-OMat, screening and relaxations of candidate slabs, 5 runs (at most 128 atoms): from 56 s (1 face) to 3.9 min (13 faces) on 16 vCPUs (Intel Xeon), summing to 8.4 min.", "r²SCAN single point, 18 runs: from 31 s (40 atoms, 25 k-points, cell with vacuum) to 8.2 min (96 atoms, 36 k-points, cell with vacuum) on 16 vCPUs (AMD EPYC), summing to 41 min.", "r²SCAN single point, 11 runs: from 18 s (8 atoms, 250 k-points) to 2.6 min (8 atoms, 1,452 k-points) on 4 vCPUs (AMD EPYC), summing to 9.9 min.", "r²SCAN relaxation in a fixed cell, 5 runs (cell with vacuum): from 17 s (24 atoms, 25 k-points, 5 steps) to 5.1 min (96 atoms, 16 k-points, 6 steps) on 16 vCPUs (AMD EPYC), summing to 11 min.", "r²SCAN single point with band energies (32 atoms, 36 k-points, bands at 28 k-points, cell with vacuum): 54 s on 16 vCPUs (AMD EPYC).", "r²SCAN single point with band energies, 2 runs (8 atoms, bands at 1 k-point): 9 s (5×5×5 k-mesh) and 9 s (147 k-points) on 4 vCPUs (AMD EPYC).", "HSE06 single point with band energies (8 atoms, 5×5×5 k-mesh, bands at 1 k-point): 19 s on 16 vCPUs (AMD EPYC).", "HSE06 single point (24 atoms, 16 k-points, cell with vacuum): 6.2 min on 16 vCPUs (AMD EPYC).", "HSE06 single point (64 atoms, 6 k-points, cell with vacuum): 65 min on 32 vCPUs (AMD EPYC).", "Together these used 53 vCPU-hours.", "These runs were for 7 cuts of its faces together."]}}